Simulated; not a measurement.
{"formula": "C16H8F4I2N2S", "space_group": "C2/c", "property": "relaxed structure and formation energy", "method": {"name": "r²SCAN+rVV10", "program": "dft", "known_error": "On molecular and organic crystals with hydrogen in our tests, none with a Hubbard U, it put 14 formation energies 0.1 eV per atom below their measured enthalpies, and made volumes 5% too small, on average. Its competing phases and elements may have used any of our builds. Put on one zero, their energies agreed within 0.13 meV per atom in nine of ten, but about one magnetic run in fifty ended in another state."}, "notes": ["The values with spin–orbit coupling rest on a further run, with no atom moved. All the others leave it out.", "The hull is built from a list of measured and predicted phases of these elements, in the same method. Most of those were relaxed by a learned potential and then loosely by DFT, which in a few left the potential's cell as it was.", "The formation energy leaves out zero-point energy, which matters with so much hydrogen.", "The cohesive energy is relative to free atoms, and not to free molecules.", "An organic compound can lie far above the hull and still keep, since its bonds change only over high barriers.", "The groups are judged by their atoms' distances, and leave out bonds to metals.", "A label such as C1 counts that element's sites, in the structure's order.", "The formation energy is relative to graphite, H₂ molecules, N₂ molecules, orthorhombic S₈, solid I₂ and F₂ molecules.", "Our list of phases has no other structure of this formula, so none was compared.", "In a crystal of molecules, the gap in r²SCAN+rVV10 was typically 35 to 45% narrower than by G₀W₀ in our tests."], "structure": {"cell": {"a": 13.493, "b": 5.783, "c": 21.938, "beta": 98.92}, "sites": [["C", "8f", 0.0155, 0.0958, 0.4451], ["C", "8f", 0.0467, 0.204, 0.019], ["C", "8f", 0.0642, 0.1096, 0.9635], ["C", "8f", 0.0782, 0.2499, 0.7157], ["C", "8f", 0.1115, 0.0353, 0.7398], ["C", "8f", 0.1139, 0.3311, 0.6633], ["C", "8f", 0.1773, 0.0885, 0.2097], ["C", "8f", 0.1806, 0.1948, 0.6372], ["H", "8f", 0.0881, 0.0341, 0.2812], ["H", "8f", 0.0891, 0.495, 0.6427], ["H", "8f", 0.2044, 0.2565, 0.2271], ["H", "8f", 0.2094, 0.2532, 0.5962], ["N", "8f", 0.2117, 0.0123, 0.1594], ["S", "4e", 0, 0.5644, 0.25], ["I", "8f", 0.1603, 0.2688, 0.9094], ["F", "8f", 0.027, 0.1933, 0.3911], ["F", "8f", 0.0891, 0.4054, 0.0388]], "relaxed_in": "r²SCAN+rVV10", "before_relaxation": {"source": "a measured one from the Crystallography Open Database", "space_group": "C2/c", "cell": {"a": 13.804, "b": 5.829, "c": 22.164, "beta": 97.99}, "sites": [["C", "8f", 0.0168, 0.098, 0.4466], ["C", "8f", 0.046, 0.1999, 0.0181], ["C", "8f", 0.0644, 0.1036, 0.964], ["C", "8f", 0.0779, 0.2417, 0.7158], ["C", "8f", 0.1112, 0.0326, 0.7401], ["C", "8f", 0.1121, 0.3192, 0.6635], ["C", "8f", 0.1762, 0.0926, 0.2104], ["C", "8f", 0.1787, 0.1842, 0.6379], ["H", "8f", 0.09, 0.0242, 0.2763], ["H", "8f", 0.0905, 0.4616, 0.6455], ["H", "8f", 0.1977, 0.2373, 0.2268], ["H", "8f", 0.2032, 0.2404, 0.6028], ["N", "8f", 0.2103, 0.0202, 0.1599], ["S", "4e", 0, 0.5734, 0.25], ["I", "8f", 0.1601, 0.2577, 0.9101], ["F", "8f", 0.0292, 0.1993, 0.3934], ["F", "8f", 0.0893, 0.4003, 0.0375]]}}, "values": {"formation_energy_eV_per_atom": -0.156, "energy_above_hull_meV_per_atom": 368, "cohesive_energy_eV_per_atom": 5.04, "band_gap_eV": 2.88, "gap_is_direct": false, "least_direct_gap_eV": 3.06, "density_g_per_cm3": 2.32, "volume_Å3_per_atom": 12.81, "magnetic_order": "none", "formation_energy_with_spin_orbit_eV_per_atom": -0.155, "band_gap_with_spin_orbit_eV": 2.83, "least_direct_gap_with_spin_orbit_eV": 3.02, "covalent_groups_of_non_metals_per_formula_unit": {"C6F4I2": 1, "C10H8N2S": 1}, "dimensions_of_bonding": 0, "is_polar": false, "nearest_neighbours_Å": {"C–H": 1.08, "C–F": 1.34, "C–N": 1.34, "C–C": 1.39, "C–S": 1.75, "C–I": 2.1}, "neighbours": {"C1 and C2": "1 F at 1.34 Å and 2 C at 1.39 Å", "C3": "2 C at 1.39 Å (117° apart) and 1 I at 2.10 Å", "C4": "2 C at 1.39 and 1.40 Å (119° apart) and 1 S at 1.75 Å", "C5 and C6": "1 H at 1.08 Å and 2 C at 1.39 to 1.40 Å (C–C–C 118 to 119°)", "C7 and C8": "1 H at 1.09 Å, 1 N at 1.34 Å and 1 C at 1.39 Å (N–C–C 123 to 124°)", "H1, H2, H3 and H4": "1 C at 1.08 to 1.09 Å", "N": "2 C at 1.34 Å (118° apart)", "S": "2 C at 1.75 Å (105° apart)", "I": "1 C at 2.10 Å", "F1 and F2": "1 C at 1.34 Å"}, "lowest_mixture_of_other_formulas": [{"formula": "C", "share_of_atoms": 0.485}, {"formula": "NH4(HF)3F", "space_group": "R3c", "share_of_atoms": 0.242, "formation_energy_eV_per_atom": -1.365, "structure_is_from": "the Materials Project"}, {"formula": "NH4HF2", "space_group": "Pmna", "share_of_atoms": 0.162, "formation_energy_eV_per_atom": -1.183, "structure_is_from": "the Materials Project"}, {"formula": "I2", "share_of_atoms": 0.061}, {"formula": "S", "share_of_atoms": 0.03}, {"formula": "N2", "space_group": "P4_2/mnm", "share_of_atoms": 0.02, "formation_energy_eV_per_atom": -0.047, "structure_is_from": "the Materials Project"}], "energy_above_that_mixture_meV_per_atom": 368}, "measured": ["Measured at 98 K: a = 13.804 Å, b = 5.829 Å, c = 22.164 Å and β = 97.99° (Arman et al., Acta Crystallographica E, 2010; COD 2227540). The relaxed volume is 4.2% smaller. In the measured cell, the relaxed fractional coordinates put every atom but H within 0.08 Å of its measured place, and every H within 0.21 Å. A measured place of H is often rough, above all where it was found with X-rays, which hardly see H and put it too near the atom that it is bonded to."], "notes_on_the_results": {"notes": ["DFT reaches this structure both by itself and after a learned potential has taken the relaxation's first steps. No distortion of lower symmetry was looked for, except any that an order of spins or orbitals brings, so the crystal may be unstable against one.", "The strongest bonds, judged by their lengths, form separate C₁₀H₈N₂S and C₆I₂F₄ groups, and the shortest contact between those is H–F at 2.35 Å. Between atoms other than H it is N–I at 2.77 Å.", "No moments survive from a start with parallel spins.", "The band gap is indirect, from the zone-boundary point k = (1, 0, 0) to Γ. The least direct gap lies at the zone-boundary point k = (0.5, 0.5, 0). Here k is in the reciprocal axes of the conventional cell."]}, "run_times": {"relaxation_and_ground_state": ["The learned potential PET-MAD, first guess at the structure, which DFT may not use (66 atoms): 24 s on 4 vCPUs (AMD EPYC).", "r²SCAN+rVV10 single point, 3 runs (66 atoms, 12 k-points): from 6 s to 31 s (spin-polarised) on 16 vCPUs, summing to 54 s.", "r²SCAN+rVV10 relaxation, 5 runs (66 atoms): from 13 s (15 k-points, 2 steps) to 82 s (12 k-points, 13 steps) on 16 vCPUs (Intel Xeon), summing to 3.0 min.", "r²SCAN+rVV10 single point with band energies, 2 runs (66 atoms, 15 k-points): 24 s (bands at 47 k-points) and 78 s (bands at 45 k-points) on 16 vCPUs (Intel Xeon).", "r²SCAN+rVV10+SOC single point with band energies (66 atoms, 12 k-points, bands at 12 k-points): 22 s on 16 vCPUs (AMD EPYC).", "Together these used 97 vCPU-minutes."]}}